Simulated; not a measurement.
{"formula": "Zr4PdZn3", "space_group": "P4/mmm", "property": "relaxed structure and formation energy", "method": {"name": "r²SCAN", "program": "dft", "known_error": "On alloys and other crystals with few anions or none in our tests, it missed measured formation enthalpies by 0.05 eV per atom and volumes by 1.5% on average. Its competing phases and elements may have used any of our builds. Put on one zero, their energies agreed within 0.13 meV per atom in nine of ten, but about one magnetic run in fifty ended in another state."}, "notes": ["A learned potential took the relaxation's first steps, and DFT finished it. No distortion of lower symmetry was looked for, except any that an order of spins or orbitals brings, so the crystal may be unstable against one.", "The hull is built from a list of measured and predicted phases of these elements, in the same method. Most of those were relaxed by a learned potential and then loosely by DFT, which in a few left the potential's cell as it was.", "In our tests the cohesive energies of 22 transition metals missed by 0.4 eV per atom on average, and a compound carries its elements' errors in proportion.", "The states at the Fermi level are averaged over about 0.1 eV.", "A label such as Zr1 counts that element's sites, in the structure's order.", "The formation energy is relative to ω-Zr (lower in r²SCAN than its usual form), fcc Pd (ferromagnetic in r²SCAN, unlike the real metal; the moments lower that metal by about 10 meV per Pd atom) and hcp Zn.", "Our list of phases has no other structure of this formula, so none was compared."], "caution": "Some of these results are doubtful; see the notes after them.", "structure": {"cell": {"a": 3.326, "c": 13.293}, "sites": [["Zr", "2g", 0, 0, 0.1259], ["Zr", "2g", 0, 0, 0.3755], ["Pd", "1c", 0.5, 0.5, 0], ["Zn", "1d", 0.5, 0.5, 0.5], ["Zn", "2h", 0.5, 0.5, 0.2515]], "relaxed_in": "r²SCAN", "before_relaxation": {"source": "a calculated one from the Alexandria database", "space_group": "P4/mmm", "cell": {"a": 3.345, "c": 13.366}, "sites": [["Zr", "2g", 0, 0, 0.1263], ["Zr", "2g", 0, 0, 0.3755], ["Pd", "1c", 0.5, 0.5, 0], ["Zn", "1d", 0.5, 0.5, 0.5], ["Zn", "2h", 0.5, 0.5, 0.2512]]}}, "values": {"formation_energy_eV_per_atom": -0.378, "energy_above_hull_meV_per_atom": 34, "cohesive_energy_eV_per_atom": 4.29, "band_gap_eV": 0.0, "states_at_fermi_level_per_eV_per_atom": 0.49, "unenhanced_sommerfeld_coefficient_mJ_per_K2_per_mol_of_atoms": 1.17, "density_g_per_cm3": 7.54, "volume_Å3_per_atom": 18.39, "magnetic_order": "ferromagnetic", "kind_of_order_is_decided_in_this_method": false, "net_moment_μB_per_formula_unit": 0.79, "dimensions_of_bonding": 3, "is_polar": false, "nearest_neighbours_Å": {"Zr–Zn": 2.87, "Zr–Pd": 2.89}, "neighbours": {"Zr1": "4 Zn at 2.88 Å, 4 Pd at 2.89 Å and 6 Zr (1 at 3.32, 4 at 3.33 and 1 at 3.35 Å)", "Zr2": "8 Zn (4 at 2.87 and 4 at 2.88 Å) and 6 Zr (1 at 3.31, 1 at 3.32 and 4 at 3.33 Å)", "Pd": "8 Zr at 2.89 Å, 4 Pd at 3.33 Å and 2 Zn at 3.34 Å", "Zn1": "8 Zr at 2.88 Å and 6 Zn (2 at 3.30 and 4 at 3.33 Å)", "Zn2": "8 Zr (4 at 2.87 and 4 at 2.88 Å), 5 Zn (1 at 3.30 and 4 at 3.33 Å) and 1 Pd at 3.34 Å"}, "lowest_mixture_of_other_formulas": [{"formula": "ZrZn", "space_group": "Pm-3m", "share_of_atoms": 0.75, "formation_energy_eV_per_atom": -0.322, "structure_is_from": "the Materials Project"}, {"formula": "ZrPd", "space_group": "Cmcm", "share_of_atoms": 0.25, "formation_energy_eV_per_atom": -0.68, "structure_is_from": "the Materials Project"}], "energy_above_that_mixture_meV_per_atom": 34}, "notes_on_the_results": {"notes": ["The magnetic order is undecided, since the lowest states are too close to rank with confidence. DFT often gives a metal weak moments that the real one lacks, so this one's may not be real."]}, "run_times": {"relaxation_and_ground_state": ["The learned potential PET-MAD, first guess at the structure, which DFT may not use (8 atoms): 11 s on 4 vCPUs (Intel Xeon).", "r²SCAN single point, 20 runs: from 10 s (8 atoms, 256 k-points, light settings) to 64 s (16 atoms, 128 k-points, spin-polarised, light settings) on 4 vCPUs (AMD EPYC), summing to 8.9 min.", "r²SCAN single point, 7 runs (16 atoms, spin-polarised): from 10 s to 27 s (both of those: 128 k-points, light settings) on 16 vCPUs (AMD EPYC), summing to 2.0 min.", "r²SCAN relaxation (8 atoms, 256 k-points, 6 steps): 17 s on 4 vCPUs (AMD EPYC).", "r²SCAN single point with band energies (8 atoms, 676 k-points, bands at 169 k-points, spin-polarised): 14 s on 16 vCPUs (AMD EPYC).", "Together these used 74 vCPU-minutes."]}}